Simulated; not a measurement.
{"formula": "Nb2IrPd2", "space_group": "Immm", "property": "relaxed structure and formation energy", "method": {"name": "r²SCAN", "program": "dft", "known_error": "On alloys and other crystals with few anions or none in our tests, it missed measured formation enthalpies by 0.05 eV per atom and volumes by 1.5% on average. Its competing phases and elements may have used any of our builds. Put on one zero, their energies agreed within 0.13 meV per atom in nine of ten, but about one magnetic run in fifty ended in another state."}, "notes": ["A learned potential took the relaxation's first steps, and DFT finished it. No distortion of lower symmetry was looked for, except any that an order of spins or orbitals brings, so the crystal may be unstable against one.", "The values with spin–orbit coupling rest on a further run, with no atom moved. All the others leave it out.", "The hull is built from a list of measured and predicted phases of these elements, in the same method. Most of those were relaxed by a learned potential and then loosely by DFT, which in a few left the potential's cell as it was.", "In our tests the cohesive energies of 22 transition metals missed by 0.4 eV per atom on average, and a compound carries its elements' errors in proportion.", "The states at the Fermi level are averaged over about 0.1 eV.", "The formation energy is relative to bcc Nb, fcc Ir and fcc Pd (ferromagnetic in r²SCAN, unlike the real metal; the moments lower that metal by about 10 meV per Pd atom).", "Our list of phases has no other structure of this formula, so none was compared."], "values": {"formation_energy_eV_per_atom": -0.459, "energy_above_hull_meV_per_atom": 39, "cohesive_energy_eV_per_atom": 6.1, "band_gap_eV": 0.0, "states_at_fermi_level_per_eV_per_atom": 0.81, "unenhanced_sommerfeld_coefficient_mJ_per_K2_per_mol_of_atoms": 1.92, "density_g_per_cm3": 12.49, "volume_Å3_per_atom": 15.72, "magnetic_order": "none", "formation_energy_with_spin_orbit_eV_per_atom": -0.459, "band_gap_with_spin_orbit_eV": 0.0, "states_at_fermi_level_with_spin_orbit_per_eV_per_atom": 0.8, "dimensions_of_bonding": 3, "is_polar": false, "nearest_neighbours_Å": {"Nb–Pd": 2.77, "Nb–Ir": 2.82}, "neighbours": {"Nb": "5 Pd (4 at 2.77 and 1 at 2.83 Å), 4 Ir at 2.82 Å and 3 Nb (2 at 2.82 and 1 at 2.97 Å) [cuboctahedron]", "Ir": "8 Nb at 2.82 Å, 2 Ir at 2.82 Å and 2 Pd at 2.88 Å [cuboctahedron]", "Pd": "5 Nb (4 at 2.77 and 1 at 2.83 Å), 6 Pd (4 at 2.79 and 2 at 2.82 Å) and 1 Ir at 2.88 Å [cuboctahedron]"}, "lowest_mixture_of_other_formulas": [{"formula": "NbPd2", "space_group": "Immm", "share_of_atoms": 0.6, "formation_energy_eV_per_atom": -0.436, "structure_is_from": "the Materials Project"}, {"formula": "NbIr", "space_group": "Cmcm", "share_of_atoms": 0.4, "formation_energy_eV_per_atom": -0.59}], "energy_above_that_mixture_meV_per_atom": 39}, "structure": {"cell": {"a": 2.82, "b": 3.87, "c": 14.401}, "sites": [["Nb", "4i", 0, 0, 0.3969], ["Ir", "2a", 0, 0, 0], ["Pd", "4i", 0, 0, 0.2001]], "relaxed_in": "r²SCAN", "before_relaxation": {"source": "a calculated one from the Alexandria database", "space_group": "Immm", "cell": {"a": 2.853, "b": 3.902, "c": 14.453}, "sites": [["Nb", "4i", 0, 0, 0.397], ["Ir", "2a", 0, 0, 0], ["Pd", "4i", 0, 0, 0.1997]]}}, "notes_on_the_results": {"notes": ["No lower state came from starting with parallel or opposed spins."]}, "run_times": {"relaxation_and_ground_state": ["The learned potential PET-MAD, first guess at the structure, which DFT may not use (5 atoms): 19 s on 4 vCPUs (Intel Xeon).", "r²SCAN single point, 13 runs (5 atoms): from 6 s (400 k-points, light settings) to 15 s (400 k-points, spin-polarised, light settings) on 4 vCPUs (AMD EPYC), summing to 2.4 min.", "r²SCAN single point, 4 runs (10 atoms, spin-polarised, light settings): from 9 s (200 k-points) to 12 s (240 k-points) on 16 vCPUs (AMD EPYC), summing to 40 s.", "r²SCAN relaxation (5 atoms, 480 k-points, 5 steps): 15 s on 4 vCPUs (AMD EPYC).", "r²SCAN single point with band energies (5 atoms, 560 k-points, bands at 535 k-points): 10 s on 16 vCPUs (AMD EPYC).", "r²SCAN single point with density of states (5 atoms, 240 k-points, 1,920-point k-mesh for the density of states): 15 s on 4 vCPUs (AMD EPYC).", "r²SCAN+SOC single point with density of states (5 atoms, 240 k-points, 1,920-point k-mesh for the density of states): 18 s on 16 vCPUs (AMD EPYC).", "Together these used 31 vCPU-minutes."]}}